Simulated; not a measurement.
{"formula": "La2MoTe3O12", "space_group": "Pnma", "property": "dielectric response", "method": {"name": "r²SCAN perturbation theory, at 0 K", "program": "dft", "known_error": "In our tests against measurements, in r²SCAN, electronic permittivities under 5, in transition metals' compounds, were typically 10% off (4 crystals), and static ones under 20 were 4% off (85, mostly measured at room temperature)."}, "notes": ["The indices and the reflectance, at normal incidence, hold well below the gap and above the vibrations, and the polarisability is by Clausius and Mossotti's relation. A single permittivity is a mean over directions, and the single index and the reflectance follow from the mean electronic permittivity. The principal indices are listed lowest first, and the birefringence is their spread.", "Tensors have x along a and y in the plane of a and b, and a Born tensor is that of the atom at its site's listed position, with a row for each direction of the field. An element's sites are numbered in the structure's order.", "The listed frequencies are harmonic, at Γ and transverse, with each degenerate set given once. Stability away from Γ wasn't calculated.", "The values leave out spin–orbit coupling.", "The remaining notes are on the crystal's structure and ground state.", "In a wide-gap oxide of Ti, V, Nb, Ta, Mo or W, the gap in r²SCAN is typically 0 to 15% below the measured edge of absorption, by our tests."], "structure": {"cell": {"a": 7.378, "b": 11.71, "c": 13.64}, "sites": [["La", "8d", 0.0944, 0.084, 0.1303], ["Mo", "4c", 0.3566, 0.25, 0.5952], ["Te", "4c", 0.0345, 0.25, 0.3801], ["Te", "8d", 0.1563, 0.5446, 0.3785], ["O", "4c", 0.0126, 0.25, 0.2433], ["O", "4c", 0.1215, 0.25, 0.5834], ["O", "4c", 0.2886, 0.25, 0.0873], ["O", "4c", 0.4503, 0.25, 0.4737], ["O", "8d", 0.0246, 0.5684, 0.6003], ["O", "8d", 0.0719, 0.6274, 0.1609], ["O", "8d", 0.1764, -0.0024, 0.9725], ["O", "8d", 0.2271, 0.5406, 0.7813]], "relaxed_in": "r²SCAN", "starting_structure": "a measured one from the Crystallography Open Database"}, "values": {"static_permittivity": 12.1, "electronic_permittivity": 3.86, "ionic_permittivity": 8.19, "refractive_index": 1.97, "principal_refractive_indices": [1.941, 1.966, 1.99], "birefringence": 0.049, "reflectance_below_the_gap": 0.106, "electronic_polarisability_Å3_per_formula_unit": 34.3, "static_permittivity_tensor": [[11.8, 0, 0], [0, 12.7, 0], [0, 0, 11.7]], "electronic_permittivity_tensor": [[3.77, 0, 0], [0, 3.96, 0], [0, 0, 3.86]], "born_charges_e": [{"site": "La", "mean": 4.51, "tensor": [[4.45, 0.25, -0.07], [0.23, 4.52, 0.14], [0.38, 0.69, 4.57]]}, {"site": "Mo", "mean": 4.15, "tensor": [[3.73, 0, 0.03], [0, 4.72, 0], [0.39, 0, 4.0]]}, {"site": "Te1", "mean": 4.08, "tensor": [[2.95, 0, 0.11], [0, 5.53, 0], [0.01, 0, 3.75]]}, {"site": "Te2", "mean": 3.1, "tensor": [[3.38, -0.09, -0.08], [0.77, 2.47, 0.13], [0.21, 0.25, 3.45]]}, {"site": "O1", "mean": -2.08, "tensor": [[-1.11, 0, 0.27], [0, -1.8, 0], [-0.1, 0, -3.33]]}, {"site": "O2", "mean": -1.63, "tensor": [[-2.99, 0, -0.33], [0, -0.85, 0], [-0.47, 0, -1.06]]}, {"site": "O3", "mean": -2.14, "tensor": [[-3.04, 0, 0.14], [0, -2.27, 0], [-0.45, 0, -1.1]]}, {"site": "O4", "mean": -1.95, "tensor": [[-1.53, 0, 1.24], [0, -1.33, 0], [1.11, 0, -3.0]]}, {"site": "O5", "mean": -2.08, "tensor": [[-1.89, -0.94, 0.19], [-0.08, -3.23, -0.19], [0.08, -0.23, -1.11]]}, {"site": "O6", "mean": -1.96, "tensor": [[-0.98, -0.56, 0.28], [-0.75, -3.38, 1.12], [0.31, 1.19, -1.53]]}, {"site": "O7", "mean": -1.92, "tensor": [[-2.12, -0.45, 0.58], [0.16, -1.14, -0.54], [0.85, -0.07, -2.5]]}, {"site": "O8", "mean": -1.87, "tensor": [[-1.86, 0.32, 0.02], [-0.02, -1.24, 0.14], [0.12, 0.79, -2.51]]}], "infrared_active_frequencies_cm-1": [40, 49, 59, 73, 73, 78, 84, 90, 91, 95, 103, 106, 106, 112, 112, 124, 128, 130, 133, 138, 146, 148, 149, 153, 153, 168, 171, 173, 178, 181, 191, 193, 213, 216, 216, 234, 241, 245, 258, 266, 278, 297, 305, 310, 316, 318, 322, 324, 329, 344, 348, 351, 358, 358, 368, 396, 416, 429, 434, 439, 449, 643, 645, 646, 664, 681, 694, 699, 707, 748, 748, 752, 757, 761, 810, 833, 836, 853, 855, 919, 919], "permittivity_that_each_adds": [0.03, 0.13, 0.01, 0.72, 0.04, 0.05, 0.02, 0.25, 0.27, 0.11, 0.48, 0.0, 0.01, 0.01, 0.15, 0.01, 0.36, 0.08, 0.32, 0.12, 0.14, 0.01, 0.18, 0.52, 0.24, 0.42, 0.04, 0.01, 0.4, 0.08, 0.01, 0.0, 0.04, 0.05, 0.07, 0.22, 0.0, 0.02, 0.06, 0.19, 0.14, 0.0, 0.13, 0.02, 0.04, 0.0, 0.01, 0.04, 0.09, 0.0, 0.08, 0.03, 0.0, 0.48, 0.0, 0.23, 0.1, 0.0, 0.03, 0.02, 0.04, 0.12, 0.02, 0.03, 0.04, 0.3, 0.01, 0.0, 0.01, 0.01, 0.01, 0.05, 0.0, 0.03, 0.04, 0.02, 0.1, 0.01, 0.03, 0.0, 0.0], "other_optical_frequencies_cm-1": [27, 34, 43, 43, 48, 55, 57, 59, 63, 64, 66, 69, 71, 72, 76, 78, 83, 83, 89, 93, 94, 102, 103, 104, 105, 108, 112, 113, 119, 119, 120, 122, 122, 123, 132, 132, 137, 140, 144, 148, 150, 153, 154, 161, 162, 169, 170, 171, 173, 175, 176, 182, 186, 191, 205, 211, 214, 217, 218, 219, 230, 232, 238, 243, 247, 251, 257, 259, 268, 278, 300, 300, 301, 310, 315, 317, 319, 319, 319, 325, 326, 329, 331, 336, 337, 338, 346, 348, 352, 358, 360, 362, 368, 381, 385, 398, 404, 419, 423, 432, 434, 440, 443, 453, 636, 640, 646, 653, 659, 663, 685, 687, 701, 702, 714, 739, 750, 750, 758, 765, 768, 768, 773, 797, 797, 815, 824, 848, 851, 859, 919, 919], "highest_polar_longitudinal_frequency_cm-1": 921}, "ground_state": {"method": "r²SCAN", "program": "dft", "energy_above_hull_meV_per_atom": 0, "magnetic_order": "none"}, "notes_on_the_results": {"notes": ["Of the 8.19 that the ions add to the mean permittivity, 0.72 comes from the vibration at 73 cm⁻¹ (kinetic energy 44% O, 34% Mo and 18% Te). The lowest vibration that adds 0.1 or more is at 49 cm⁻¹ (39% La, 30% Te and 23% O), and adds 0.13. The polar vibrations' mean frequency, weighted by what each adds and taken over inverse squares, is 127 cm⁻¹.", "The lowest optical vibration's kinetic energy is 62% Te, 20% La and 16% O, and the highest one's 98% O.", "The structure's symmetry forbids piezoelectricity."]}, "run_times": {"this_property": ["r²SCAN DFPT Γ-point phonons, permittivity and Born charges with their ground state (72 atoms, 12 k-points, further k-points of its own for the field's response): 15 s on one H100 GPU."]}}